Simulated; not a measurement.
{"formula": "Co(OH)2", "space_group": "C2/m", "property": "surface energy and band edges", "of": {"face": "(1 1 0)", "termination": "OH, with Co at 0.92 Å beneath it as cut"}, "method": {"name": "r²SCAN+U+rVV10 (U = 2.3 eV on Co) on a slab, with HSE06 for the band edges that are marked so", "program": "dft", "known_error": "Magnets with a gap are untested, and on ten faces of other crystals ionisation energies were on average 0.8 eV too low in r²SCAN and 0.4 eV off in HSE06, and up to 1.7 and 1.1 too low. No slab in those tests had a U."}, "notes": ["The slab was started in the crystal's magnetic order, and no other was tried at the face.", "The band edges are the crystal's own, and leave out the face's states in the gap.", "Layers, chains or molecules can stay where the learned potential left them, with forces under the limit, so the outer atoms' moves are unsure.", "The moments are sizes, for each element's outermost atoms, however deep those lie. Each is within a sphere whose radius is about 0.4 of its atom's shortest bond, so a change in that bond at the face changes the value by that alone.", "The cut breaks 13.9 Co–O (2.09 Å) bonds per nm², for the two new faces together.", "The slab is bare and stoichiometric. A learned potential (PET-OMat) chose its cut and starting positions, from which r²SCAN+U+rVV10 relaxed it, with its middle held. A reconstruction may have been missed.", "The remaining notes are on the crystal's structure and ground state.", "In our tests on oxides, the gap in r²SCAN with a U missed measured ones by 0.5 eV on average, and was about as often too wide as too narrow.", "r²SCAN+U+rVV10 can choose the wrong magnetic order, or give one to a crystal that really has none.", "With a U, an order of the d orbitals can distort a crystal far more than it really does."], "caution": "Some of these results are doubtful; see the notes after them.", "structure": {"cell": {"a": 5.503, "b": 3.165, "c": 4.53, "beta": 91.09}, "sites": [["Co", "2a", 0, 0, 0], ["O", "4i", 0.3349, 0, 0.7691], ["H", "4i", 0.3355, 0, 0.5563]], "relaxed_in": "r²SCAN+U+rVV10 (U = 2.3 eV on Co)", "starting_structure": "a calculated one from the Materials Project", "slab": {"atoms": 120, "thickness_A": 16.5, "surface_cell": {"a": 6.35, "b": 9.06, "gamma": 89.1}}}, "values": {"surface_energy_J_per_m2": 0.68, "ionisation_energy_eV": 4.54, "electron_affinity_eV": 1.35, "ionisation_energy_hse06_eV": 5.14, "electron_affinity_hse06_eV": 0.81, "gap_at_face_eV": 2.87, "empty_surface_states_below_conduction_bottom_eV": 0.32, "tensile_surface_stress_averaged_over_directions_N_per_m": 1.2, "outer_atoms_move_out_from_slab_middle_A": {"O": {"least": -0.14, "greatest": 0.03}, "H": {"least": 0.54, "greatest": 0.76}}, "moment_within_spheres_of_topmost_atoms_μB": {"Co": 2.57}, "their_moment_within_spheres_in_the_crystal_μB": {"Co": 2.64}}, "ground_state": {"method": "r²SCAN+U+rVV10", "program": "dft", "energy_above_hull_meV_per_atom": 0, "magnetic_order": "antiferromagnetic"}, "notes_on_the_results": {"notes": ["Relaxing doubles the face's cell.", "In HSE06 the crystal and the slab may have their open shells in different states, so its band edges are less sure.", "In the slab's middle, the orbitals that have a U started from the crystal's own filling. Near its faces they went on from a thinner slab's, which had started from that too. The free atoms were slightly shaken. Some or all of the outer Co ions ended in another filling than the crystal's. The outer ions' other fillings weren't searched, and one may lie lower.", "The remaining notes are on the crystal's structure and ground state.", "The crystal's relaxation began in space group P-3m1 with 5 atoms in the primitive cell, and didn't keep that symmetry."]}, "run_times": {"this_property": ["The learned potential PET-OMat, first guess at the structure, which DFT may not use (10 atoms): 6 s on 4 vCPUs (AMD EPYC).", "The learned potential PET-OMat, screening and relaxations of candidate slabs, 3 runs (at most 96 atoms): from 2.7 min (1 face) to 6.5 min (14 faces) on 16 vCPUs, summing to 13 min.", "r²SCAN+U+rVV10 relaxation in a fixed cell, 9 runs (spin-polarised): from 20 s (10 atoms, 189 k-points, 4 steps) to 6.4 min (80 atoms, 6 k-points, cell with vacuum, 11 steps) on 16 vCPUs, summing to 16 min.", "r²SCAN+U+rVV10 single point, 3 runs (spin-polarised): from 10 s (10 atoms, 147 k-points) to 41 s (20 atoms, 16 k-points, cell with vacuum) on 4 vCPUs (Intel Xeon), summing to 71 s.", "r²SCAN+U+rVV10 single point, 9 runs (spin-polarised): from 9 s (20 atoms, 108 k-points) to 2.4 min (120 atoms, 12 k-points, cell with vacuum) on 16 vCPUs, summing to 8.1 min.", "r²SCAN+U+rVV10 single point with band energies, 3 runs (spin-polarised, cell with vacuum): from 80 s (60 atoms, 21 k-points, bands at 29 k-points) to 6.7 min (120 atoms, 12 k-points, bands at 17 k-points) on 16 vCPUs (Intel Xeon), summing to 9.5 min.", "r²SCAN+U+rVV10 single point with band energies, 2 runs (10 atoms, bands at 1 k-point, spin-polarised): 10 s (60 k-points) and 12 s (98 k-points) on 4 vCPUs (Intel Xeon).", "HSE06 single point with band energies (10 atoms, 60 k-points, bands at 2 k-points, spin-polarised): 18 s on 16 vCPUs (AMD EPYC).", "HSE06 single point, 3 runs (spin-polarised, cell with vacuum): from 63 s (20 atoms, 16 k-points) to 7.5 min (80 atoms, 4 k-points) on 16 vCPUs (Intel Xeon), summing to 16 min.", "Together these used 17 vCPU-hours.", "These runs were for 3 cuts of its faces together."]}}